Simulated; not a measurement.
{"material": "amorphous Hf₀.₅Si₀.₅O₁.₂₂N₀.₅₂ on GaN", "family": "amorphous insulators on GaN and silicon carbide", "design": {"channel": "GaN", "host": "Hf", "guest": "Si", "share": 0.5, "nitrogen": 0.3}, "what": "one periodic stack of amorphous Hf₀.₅Si₀.₅O₁.₂₂N₀.₅₂ and GaN(0001), with two interfaces", "formula": "Ga120Hf21H18N144O57Si21", "method": "Quenched from the melt with the learned potential PET-MAD, and partly relaxed in r²SCAN with the channel's inner planes held. The barriers use this stack's line-up, HSE06 edges for the channel, and dielectric-dependent PBE0 edges for the vibrating glass. The channel is two mirrored halves, whose backs are capped with hydrogen and face each other across a gap.", "check_against_measurements": {"summary": "Barriers for holes were compared with 18 photoemission values from three groups, mostly of simple oxides on GaN. A change of insulator within one group's values was 0.63 eV off, against 1.03 eV for predicting no change, but among the metal oxides alone it was hardly better than predicting no change. Barriers for electrons failed the same check (1.6 eV off, no better than no change), and oxynitrides, the interface's own dipole and the other properties are unchecked.", "properties": {"barrier for holes": {"bar": "missed, with an error in a change of 0.63 eV, where 0.5 was allowed and predicting no change gives 1.03", "least_change_taken_as_resolved": "0.65 eV"}}, "failed": {"barrier for electrons": "an error in a change of 1.63 eV, against a bar of 0.50 and 1.60 for predicting no change"}}, "known_limit": "Against 12 measured cases on GaN and SiC, ten of this method's conduction edges were within about 0.8 eV, as often high as low. MgO's was about 3 eV too low, and that of an oxide of Al and Ti 1.5 eV too high. So a change in the barrier for electrons between insulators was no better than predicting none.", "caveats": ["By our own rule, a cell is partly crystallised if its cations' strongest Bragg peak is over half a perfect crystal's. Glassy ones have 0.15 to 0.4 of it, and some lie between.", "The hybrid's gaps of these glasses can miss those of real films by about 2 eV either way. Silica's is 9.9 eV against a measured 8.9 (Afanas'ev and Stesmans, 2000), and MgO's barriers on GaN are 2.3 eV for holes and 0.1 for electrons, against a measured 1.2 and 2.8 (Supardan and colleagues, 2019)."], "against_photoemission": "This very pair wasn't compared. In the check's HfO₂ on GaN, the barrier for holes is 0.31 eV above the median of 2 series of measurements (whose values span 1.3 eV). In the check's SiO₂ on GaN, the barrier for holes is within 0.1 eV of the median of 2 series of measurements (whose values span 1.2 eV). Nitrogen moves the valence edge, and this design may miss by another amount.", "quench_ps": 13.8, "partly_crystallised": false, "strongest_bragg_peak_of_the_cations": 0.212, "barriers_ev": {"electrons": 1.987, "holes": 0.344}, "r2scan_gap_at_one_k_point_ev": 1.573, "largest_force_left_ev_angstrom": 0.081, "structure_from_learned_potential": {"lattice_angstrom": [[9.567, 5.524, 0.0], [-9.567, 5.524, 0.0], [0.0, 0.0, 46.103]], "sites_fractional": [["Ga", 0.9973, 0.508, 0.6087], ["Ga", 0.1648, 0.8424, 0.6072], ["Ga", 0.9995, 0.0062, 0.608], ["Ga", 0.1658, 0.3363, 0.6076], ["Ga", 0.3331, 0.6685, 0.609], ["Ga", 0.3349, 0.1614, 0.6131], ["Ga", 0.492, 0.4988, 0.6105], ["Ga", 0.667, 0.8351, 0.605], ["Ga", 0.4997, 0.9997, 0.6073], ["Ga", 0.6613, 0.338, 0.606], ["Ga", 0.8337, 0.6764, 0.6066], ["Ga", 0.8288, 0.1765, 0.6098], ["N", 0.1652, 0.6719, 0.5961], ["N", 0.3356, 0.0043, 0.5941], ["N", 0.1724, 0.17, 0.5963], ["N", 0.3308, 0.5014, 0.5943], ["N", 0.4984, 0.8334, 0.5928], ["N", 0.4918, 0.3321, 0.5958], ["N", 0.6607, 0.6615, 0.5943], ["N", 0.8338, 0.0101, 0.5948], ["N", 0.6638, 0.1714, 0.5941], ["N", 0.8311, 0.5064, 0.5943], ["N", 0.9958, 0.8397, 0.5928], ["N", 0.9994, 0.3407, 0.595], ["Ga", 0.1669, 0.6673, 0.5527], ["Ga", 0.3342, 0.0017, 0.5522], ["Ga", 0.1687, 0.1671, 0.553], ["Ga", 0.3336, 0.5005, 0.5523], ["Ga", 0.4991, 0.8331, 0.5515], ["Ga", 0.4974, 0.3325, 0.5529], ["Ga", 0.6653, 0.6648, 0.5519], ["Ga", 0.8341, 0.0021, 0.5522], ["Ga", 0.6665, 0.1666, 0.552], ["Ga", 0.8334, 0.5009, 0.5518], ["Ga", 0.9995, 0.8343, 0.5513], ["Ga", 0.9997, 0.3341, 0.5524], ["N", 0.0, 0.5, 0.5384], ["N", 0.1667, 0.8333, 0.5384], ["N", 0.0, 0.0, 0.5384], ["N", 0.1667, 0.3333, 0.5384], ["N", 0.3333, 0.6667, 0.5384], ["N", 0.3333, 0.1667, 0.5384], ["N", 0.5, 0.5, 0.5384], ["N", 0.6667, 0.8333, 0.5384], ["N", 0.5, 0.0, 0.5384], ["N", 0.6667, 0.3333, 0.5384], ["N", 0.8333, 0.6667, 0.5384], ["N", 0.8333, 0.1667, 0.5384], ["Ga", 0.0, 0.5, 0.4959], ["Ga", 0.1667, 0.8333, 0.4959], ["Ga", 0.0, 0.0, 0.4959], ["Ga", 0.1667, 0.3333, 0.4959], ["Ga", 0.3333, 0.6667, 0.4959], ["Ga", 0.3333, 0.1667, 0.4959], ["Ga", 0.5, 0.5, 0.4959], ["Ga", 0.6667, 0.8333, 0.4959], ["Ga", 0.5, 0.0, 0.4959], ["Ga", 0.6667, 0.3333, 0.4959], ["Ga", 0.8333, 0.6667, 0.4959], ["Ga", 0.8333, 0.1667, 0.4959], ["N", 0.1667, 0.6667, 0.482], ["N", 0.3333, 1.0, 0.482], ["N", 0.1667, 0.1667, 0.482], ["N", 0.3333, 0.5, 0.482], ["N", 0.5, 0.8333, 0.482], ["N", 0.5, 0.3333, 0.482], ["N", 0.6667, 0.6667, 0.482], ["N", 0.8333, 1.0, 0.482], ["N", 0.6667, 0.1667, 0.482], ["N", 0.8333, 0.5, 0.482], ["N", 0.0, 0.8333, 0.482], ["N", 1.0, 0.3333, 0.482], ["Ga", 0.1667, 0.6667, 0.4396], ["Ga", 0.3333, 1.0, 0.4396], ["Ga", 0.1667, 0.1667, 0.4396], ["Ga", 0.3333, 0.5, 0.4396], ["Ga", 0.5, 0.8333, 0.4396], ["Ga", 0.5, 0.3333, 0.4396], ["Ga", 0.6667, 0.6667, 0.4396], ["Ga", 0.8333, 1.0, 0.4396], ["Ga", 0.6667, 0.1667, 0.4396], ["Ga", 0.8333, 0.5, 0.4396], ["Ga", 0.0, 0.8333, 0.4396], ["Ga", 1.0, 0.3333, 0.4396], ["N", 0.0, 0.5, 0.4257], ["N", 0.1667, 0.8333, 0.4257], ["N", 0.0, 0.0, 0.4257], ["N", 0.1667, 0.3333, 0.4257], ["N", 0.3333, 0.6667, 0.4257], ["N", 0.3333, 0.1667, 0.4257], ["N", 0.5, 0.5, 0.4257], ["N", 0.6667, 0.8333, 0.4257], ["N", 0.5, 0.0, 0.4257], ["N", 0.6667, 0.3333, 0.4257], ["N", 0.8333, 0.6667, 0.4257], ["N", 0.8333, 0.1667, 0.4257], ["Ga", 0.0, 0.5, 0.3832], ["Ga", 0.1667, 0.8333, 0.3832], ["Ga", 0.0, 0.0, 0.3832], ["Ga", 0.1667, 0.3333, 0.3832], ["Ga", 0.3333, 0.6667, 0.3832], ["Ga", 0.3333, 0.1667, 0.3832], ["Ga", 0.5, 0.5, 0.3832], ["Ga", 0.6667, 0.8333, 0.3832], ["Ga", 0.5, 0.0, 0.3832], ["Ga", 0.6667, 0.3333, 0.3832], ["Ga", 0.8333, 0.6667, 0.3832], ["Ga", 0.8333, 0.1667, 0.3832], ["N", 0.1667, 0.6667, 0.3694], ["N", 0.3333, 1.0, 0.3694], ["N", 0.1667, 0.1667, 0.3694], ["N", 0.3333, 0.5, 0.3694], ["N", 0.5, 0.8333, 0.3694], ["N", 0.5, 0.3333, 0.3694], ["N", 0.6667, 0.6667, 0.3694], ["N", 0.8333, 1.0, 0.3694], ["N", 0.6667, 0.1667, 0.3694], ["N", 0.8333, 0.5, 0.3694], ["N", 0.0, 0.8333, 0.3694], ["N", 1.0, 0.3333, 0.3694], ["H", 0.3333, 1.0, 0.3472], ["H", 0.1667, 0.1667, 0.3472], ["H", 0.3333, 0.5, 0.3472], ["H", 0.5, 0.8333, 0.3472], ["H", 0.6667, 0.6667, 0.3472], ["H", 0.6667, 0.1667, 0.3472], ["H", 0.8333, 0.5, 0.3472], ["H", 0.0, 0.8333, 0.3472], ["H", 1.0, 0.3333, 0.3472], ["Ga", 0.0051, 0.5055, 0.0059], ["Ga", 0.1654, 0.8292, 0.9972], ["Ga", 0.0061, 0.0051, 0.0015], ["Ga", 0.1727, 0.3345, 0.9993], ["Ga", 0.3431, 0.6603, 0.9977], ["Ga", 0.3391, 0.1678, 0.9984], ["Ga", 0.5052, 0.5007, 0.0022], ["Ga", 0.6684, 0.843, 0.0013], ["Ga", 0.4932, 0.9922, 0.9979], ["Ga", 0.6652, 0.3313, 0.9983], ["Ga", 0.8346, 0.6718, 0.9985], ["Ga", 0.8328, 0.1643, 0.0072], ["N", 0.1756, 0.6666, 0.0139], ["N", 0.3304, 0.9978, 0.0128], ["N", 0.173, 0.1687, 0.014], ["N", 0.3359, 0.4976, 0.0155], ["N", 0.4989, 0.8309, 0.0145], ["N", 0.5028, 0.3313, 0.0145], ["N", 0.6705, 0.6737, 0.0137], ["N", 0.8397, 0.0028, 0.0163], ["N", 0.6645, 0.1633, 0.013], ["N", 0.8339, 0.5011, 0.0125], ["N", 0.0033, 0.8354, 0.0138], ["N", 0.0015, 0.3341, 0.0132], ["Ga", 0.1706, 0.6693, 0.0564], ["Ga", 0.3324, 0.9998, 0.0552], ["Ga", 0.1685, 0.1671, 0.0561], ["Ga", 0.3339, 0.5007, 0.0567], ["Ga", 0.4992, 0.8327, 0.0562], ["Ga", 0.4991, 0.3323, 0.0564], ["Ga", 0.6673, 0.6678, 0.0562], ["Ga", 0.8341, 0.9984, 0.0581], ["Ga", 0.6638, 0.1657, 0.0564], ["Ga", 0.8316, 0.5002, 0.0563], ["Ga", 0.0012, 0.8335, 0.0559], ["Ga", 0.0022, 0.3338, 0.0575], ["N", 0.0, 0.5, 0.0702], ["N", 0.1667, 0.8333, 0.0702], ["N", 0.0, 0.0, 0.0702], ["N", 0.1667, 0.3333, 0.0702], ["N", 0.3333, 0.6667, 0.0702], ["N", 0.3333, 0.1667, 0.0702], ["N", 0.5, 0.5, 0.0702], ["N", 0.6667, 0.8333, 0.0702], ["N", 0.5, 0.0, 0.0702], ["N", 0.6667, 0.3333, 0.0702], ["N", 0.8333, 0.6667, 0.0702], ["N", 0.8333, 0.1667, 0.0702], ["Ga", 0.0, 0.5, 0.1127], ["Ga", 0.1667, 0.8333, 0.1127], ["Ga", 0.0, 0.0, 0.1127], ["Ga", 0.1667, 0.3333, 0.1127], ["Ga", 0.3333, 0.6667, 0.1127], ["Ga", 0.3333, 0.1667, 0.1127], ["Ga", 0.5, 0.5, 0.1127], ["Ga", 0.6667, 0.8333, 0.1127], ["Ga", 0.5, 0.0, 0.1127], ["Ga", 0.6667, 0.3333, 0.1127], ["Ga", 0.8333, 0.6667, 0.1127], ["Ga", 0.8333, 0.1667, 0.1127], ["N", 0.1667, 0.6667, 0.1266], ["N", 0.3333, 1.0, 0.1266], ["N", 0.1667, 0.1667, 0.1266], ["N", 0.3333, 0.5, 0.1266], ["N", 0.5, 0.8333, 0.1266], ["N", 0.5, 0.3333, 0.1266], ["N", 0.6667, 0.6667, 0.1266], ["N", 0.8333, 1.0, 0.1266], ["N", 0.6667, 0.1667, 0.1266], ["N", 0.8333, 0.5, 0.1266], ["N", 0.0, 0.8333, 0.1266], ["N", 1.0, 0.3333, 0.1266], ["Ga", 0.1667, 0.6667, 0.169], ["Ga", 0.3333, 1.0, 0.169], ["Ga", 0.1667, 0.1667, 0.169], ["Ga", 0.3333, 0.5, 0.169], ["Ga", 0.5, 0.8333, 0.169], ["Ga", 0.5, 0.3333, 0.169], ["Ga", 0.6667, 0.6667, 0.169], ["Ga", 0.8333, 1.0, 0.169], ["Ga", 0.6667, 0.1667, 0.169], ["Ga", 0.8333, 0.5, 0.169], ["Ga", 0.0, 0.8333, 0.169], ["Ga", 1.0, 0.3333, 0.169], ["N", 0.0, 0.5, 0.1829], ["N", 0.1667, 0.8333, 0.1829], ["N", 0.0, 0.0, 0.1829], ["N", 0.1667, 0.3333, 0.1829], ["N", 0.3333, 0.6667, 0.1829], ["N", 0.3333, 0.1667, 0.1829], ["N", 0.5, 0.5, 0.1829], ["N", 0.6667, 0.8333, 0.1829], ["N", 0.5, 0.0, 0.1829], ["N", 0.6667, 0.3333, 0.1829], ["N", 0.8333, 0.6667, 0.1829], ["N", 0.8333, 0.1667, 0.1829], ["Ga", 0.0, 0.5, 0.2253], ["Ga", 0.1667, 0.8333, 0.2253], ["Ga", 0.0, 0.0, 0.2253], ["Ga", 0.1667, 0.3333, 0.2253], ["Ga", 0.3333, 0.6667, 0.2253], ["Ga", 0.3333, 0.1667, 0.2253], ["Ga", 0.5, 0.5, 0.2253], ["Ga", 0.6667, 0.8333, 0.2253], ["Ga", 0.5, 0.0, 0.2253], ["Ga", 0.6667, 0.3333, 0.2253], ["Ga", 0.8333, 0.6667, 0.2253], ["Ga", 0.8333, 0.1667, 0.2253], ["N", 0.1667, 0.6667, 0.2392], ["N", 0.3333, 1.0, 0.2392], ["N", 0.1667, 0.1667, 0.2392], ["N", 0.3333, 0.5, 0.2392], ["N", 0.5, 0.8333, 0.2392], ["N", 0.5, 0.3333, 0.2392], ["N", 0.6667, 0.6667, 0.2392], ["N", 0.8333, 1.0, 0.2392], ["N", 0.6667, 0.1667, 0.2392], ["N", 0.8333, 0.5, 0.2392], ["N", 0.0, 0.8333, 0.2392], ["N", 1.0, 0.3333, 0.2392], ["H", 0.3333, 1.0, 0.2613], ["H", 0.1667, 0.1667, 0.2613], ["H", 0.3333, 0.5, 0.2613], ["H", 0.5, 0.8333, 0.2613], ["H", 0.6667, 0.6667, 0.2613], ["H", 0.6667, 0.1667, 0.2613], ["H", 0.8333, 0.5, 0.2613], ["H", 0.0, 0.8333, 0.2613], ["H", 1.0, 0.3333, 0.2613], ["O", 0.8502, 0.6173, 0.843], ["N", 0.8441, 0.7033, 0.9587], ["N", 0.3623, 0.6701, 0.6495], ["N", 0.0531, 0.1155, 0.7052], ["Si", 0.3946, 0.4419, 0.8835], ["O", 0.6834, 0.8598, 0.9111], ["Si", 0.8119, 0.36, 0.6601], ["Hf", 0.9007, 0.6351, 0.6832], ["O", 0.1597, 0.7608, 0.7439], ["O", 0.2131, 0.6443, 0.9045], ["O", 0.7696, 0.1907, 0.9213], ["O", 0.6919, 0.6239, 0.6862], ["O", 0.4981, 0.4887, 0.9628], ["O", 0.5416, 0.5867, 0.7374], ["Si", 0.8563, 0.7641, 0.8509], ["O", 0.224, 0.9154, 0.8925], ["Hf", 0.983, 0.1976, 0.6722], ["Si", 0.9829, 0.2323, 0.7879], ["N", 0.4971, 0.9697, 0.6476], ["O", 0.3397, 0.3599, 0.699], ["O", 0.3387, 0.168, 0.9565], ["O", 0.7088, 0.3705, 0.7656], ["O", 0.088, 0.3813, 0.6964], ["Hf", 0.4274, 0.8054, 0.834], ["Si", 0.3552, 0.4769, 0.948], ["O", 0.5552, 0.3542, 0.7228], ["O", 0.4806, 0.6106, 0.8917], ["Si", 0.619, 0.7518, 0.8835], ["Hf", 0.958, 0.7276, 0.7629], ["Si", 0.4018, 0.8031, 0.7104], ["O", 0.6898, 0.8834, 0.7522], ["N", 0.3406, 0.9056, 0.6966], ["N", 0.8342, 0.2267, 0.6504], ["Si", 0.4331, 0.039, 0.6718], ["O", 0.6689, 0.3592, 0.6474], ["O", 0.7126, 0.9272, 0.9639], ["Si", 0.745, 0.7727, 0.6663], ["N", 0.1349, 0.7687, 0.9582], ["O", 0.4577, 0.4606, 0.6507], ["Hf", 0.2911, 0.4994, 0.6763], ["Si", 0.2067, 0.8916, 0.7178], ["O", 0.7271, 0.2145, 0.8654], ["N", 0.4645, 0.1586, 0.8935], ["O", 0.9066, 0.0648, 0.7826], ["N", 0.3588, 0.6348, 0.9565], ["O", 0.9623, 0.6149, 0.9144], ["N", 0.4695, 0.9552, 0.9587], ["O", 0.8515, 0.7338, 0.6477], ["Hf", 0.5915, 0.2838, 0.8599], ["O", 0.9793, 0.4775, 0.8221], ["O", 0.7078, 0.3812, 0.8991], ["N", 0.279, 0.6321, 0.7109], ["O", 0.0196, 0.4908, 0.7385], ["Si", 0.5732, 0.9404, 0.7649], ["N", 0.195, 0.3435, 0.9594], ["Hf", 0.6642, 0.7675, 0.7948], ["O", 0.0951, 0.6641, 0.8596], ["Si", 0.6978, 0.2447, 0.7881], ["Si", 0.097, 0.9506, 0.8897], ["N", 0.1114, 0.3193, 0.8123], ["O", 0.9316, 0.8788, 0.7489], ["O", 0.453, 0.9045, 0.9033], ["Si", 0.3894, 0.9898, 0.8846], ["O", 0.0123, 0.8869, 0.8594], ["O", 0.7468, 0.6528, 0.7731], ["O", 0.6145, 0.2545, 0.8159], ["Hf", 0.1083, 0.4337, 0.8473], ["O", 0.9457, 0.5175, 0.6494], ["O", 0.1434, 0.1129, 0.8951], ["N", 0.2465, 0.0547, 0.7258], ["O", 0.4029, 0.9575, 0.8505], ["N", 0.3679, 0.3769, 0.9182], ["N", 0.0592, 0.8168, 0.6967], ["N", 0.8429, 0.199, 0.7193], ["O", 0.2514, 0.4054, 0.8679], ["N", 0.0694, 0.2752, 0.7529], ["O", 0.8044, 0.8765, 0.6949], ["O", 0.5385, 0.8307, 0.6926], ["Hf", 0.5628, 0.453, 0.7616], ["O", 0.4426, 0.8527, 0.7437], ["Hf", 0.498, 0.3402, 0.6786], ["Si", 0.002, 0.3406, 0.7274], ["O", 0.4971, 0.4024, 0.8656], ["Hf", 0.5237, 0.3062, 0.9275], ["Hf", 0.2923, 0.4702, 0.7923], ["O", 0.0024, 0.0378, 0.9612], ["Si", 0.5109, 0.8256, 0.6571], ["N", 0.5429, 0.8653, 0.7979], ["Hf", 0.2321, 0.2242, 0.7311], ["Hf", 0.6789, 0.2504, 0.7263], ["Si", 0.991, 0.6211, 0.8306], ["Hf", 0.1844, 0.18, 0.9367], ["O", 0.8105, 0.4118, 0.6937], ["N", 0.6549, 0.8207, 0.6453], ["N", 0.3576, 0.1424, 0.6584], ["Si", 0.9902, 0.7344, 0.9384], ["O", 0.2884, 0.5996, 0.8278], ["O", 0.3523, 0.3416, 0.768], ["O", 0.0322, 0.7238, 0.8022], ["N", 0.9946, 0.8668, 0.9178], ["O", 0.6379, 0.3126, 0.9598], ["O", 0.0049, 0.0494, 0.6482], ["Si", 0.1838, 0.6174, 0.7407], ["Hf", 0.3073, 0.7722, 0.9379], ["Hf", 0.1328, 0.0071, 0.6742], ["O", 0.8043, 0.819, 0.8241], ["O", 0.8441, 0.6217, 0.7269], ["Hf", 0.626, 0.9974, 0.9319], ["O", 0.1435, 0.8933, 0.6429], ["N", 0.9769, 0.4103, 0.8852], ["Si", 0.0573, 0.5833, 0.8925], ["N", 0.6174, 0.11, 0.7626], ["O", 0.1551, 0.3443, 0.6484], ["O", 0.5085, 0.5699, 0.7985], ["O", 0.5576, 0.1682, 0.6911], ["O", 0.5813, 0.8161, 0.856], ["Hf", 0.8389, 0.8664, 0.9404], ["Si", 0.8067, 0.3021, 0.8944], ["Hf", 0.9017, 0.0532, 0.7381], ["O", 0.2482, 0.5903, 0.7693], ["O", 0.7466, 0.7242, 0.8771], ["O", 0.8525, 0.2626, 0.7916], ["Hf", 0.7306, 0.7267, 0.7272]]}, "structure_after_r2scan": {"lattice_angstrom": [[9.567, 5.524, 0.0], [-9.567, 5.524, 0.0], [0.0, 0.0, 46.103]], "sites_fractional": [["Ga", 0.9963, 0.5053, 0.6089], ["Ga", 0.1641, 0.8397, 0.6076], ["Ga", 0.9994, 0.0042, 0.6084], ["Ga", 0.1647, 0.334, 0.608], ["Ga", 0.3327, 0.6657, 0.6093], ["Ga", 0.3344, 0.1583, 0.6135], ["Ga", 0.4912, 0.4957, 0.6107], ["Ga", 0.6666, 0.8327, 0.6052], ["Ga", 0.4994, 0.9968, 0.6076], ["Ga", 0.6609, 0.3359, 0.6062], ["Ga", 0.8331, 0.6743, 0.607], ["Ga", 0.8283, 0.1737, 0.6101], ["N", 0.1645, 0.6696, 0.5962], ["N", 0.3352, 0.0017, 0.5943], ["N", 0.1719, 0.1682, 0.5964], ["N", 0.3302, 0.4987, 0.5945], ["N", 0.4982, 0.8311, 0.5929], ["N", 0.4917, 0.3297, 0.5958], ["N", 0.6604, 0.6595, 0.5944], ["N", 0.8336, 0.0079, 0.5949], ["N", 0.6634, 0.1695, 0.5942], ["N", 0.8306, 0.5047, 0.5944], ["N", 0.9952, 0.8377, 0.593], ["N", 0.9988, 0.3388, 0.595], ["Ga", 0.1668, 0.6671, 0.5529], ["Ga", 0.3341, 0.0015, 0.5525], ["Ga", 0.1688, 0.1669, 0.5533], ["Ga", 0.3334, 0.5001, 0.5525], ["Ga", 0.4991, 0.8329, 0.5516], ["Ga", 0.4973, 0.3322, 0.553], ["Ga", 0.6652, 0.6645, 0.5521], ["Ga", 0.8341, 0.0021, 0.5524], ["Ga", 0.6664, 0.1664, 0.5522], ["Ga", 0.8334, 0.5009, 0.552], ["Ga", 0.9994, 0.8342, 0.5515], ["Ga", 0.9998, 0.334, 0.5526], ["N", 0.0, 0.5, 0.5384], ["N", 0.1667, 0.8333, 0.5384], ["N", 0.0, 0.0, 0.5384], ["N", 0.1667, 0.3333, 0.5384], ["N", 0.3333, 0.6667, 0.5384], ["N", 0.3333, 0.1667, 0.5384], ["N", 0.5, 0.5, 0.5384], ["N", 0.6667, 0.8333, 0.5384], ["N", 0.5, 0.0, 0.5384], ["N", 0.6667, 0.3333, 0.5384], ["N", 0.8333, 0.6667, 0.5384], ["N", 0.8333, 0.1667, 0.5384], ["Ga", 0.0, 0.5, 0.4959], ["Ga", 0.1667, 0.8333, 0.4959], ["Ga", 0.0, 0.0, 0.4959], ["Ga", 0.1667, 0.3333, 0.4959], ["Ga", 0.3333, 0.6667, 0.4959], ["Ga", 0.3333, 0.1667, 0.4959], ["Ga", 0.5, 0.5, 0.4959], ["Ga", 0.6667, 0.8333, 0.4959], ["Ga", 0.5, 0.0, 0.4959], ["Ga", 0.6667, 0.3333, 0.4959], ["Ga", 0.8333, 0.6667, 0.4959], ["Ga", 0.8333, 0.1667, 0.4959], ["N", 0.1667, 0.6667, 0.482], ["N", 0.3333, 1.0, 0.482], ["N", 0.1667, 0.1667, 0.482], ["N", 0.3333, 0.5, 0.482], ["N", 0.5, 0.8333, 0.482], ["N", 0.5, 0.3333, 0.482], ["N", 0.6667, 0.6667, 0.482], ["N", 0.8333, 1.0, 0.482], ["N", 0.6667, 0.1667, 0.482], ["N", 0.8333, 0.5, 0.482], ["N", 0.0, 0.8333, 0.482], ["N", 1.0, 0.3333, 0.482], ["Ga", 0.1667, 0.6667, 0.4396], ["Ga", 0.3333, 1.0, 0.4396], ["Ga", 0.1667, 0.1667, 0.4396], ["Ga", 0.3333, 0.5, 0.4396], ["Ga", 0.5, 0.8333, 0.4396], ["Ga", 0.5, 0.3333, 0.4396], ["Ga", 0.6667, 0.6667, 0.4396], ["Ga", 0.8333, 1.0, 0.4396], ["Ga", 0.6667, 0.1667, 0.4396], ["Ga", 0.8333, 0.5, 0.4396], ["Ga", 0.0, 0.8333, 0.4396], ["Ga", 1.0, 0.3333, 0.4396], ["N", 0.0, 0.5, 0.4257], ["N", 0.1667, 0.8333, 0.4257], ["N", 0.0, 0.0, 0.4257], ["N", 0.1667, 0.3333, 0.4257], ["N", 0.3333, 0.6667, 0.4257], ["N", 0.3333, 0.1667, 0.4257], ["N", 0.5, 0.5, 0.4257], ["N", 0.6667, 0.8333, 0.4257], ["N", 0.5, 0.0, 0.4257], ["N", 0.6667, 0.3333, 0.4257], ["N", 0.8333, 0.6667, 0.4257], ["N", 0.8333, 0.1667, 0.4257], ["Ga", 0.0, 0.5, 0.3832], ["Ga", 0.1667, 0.8333, 0.3832], ["Ga", 0.0, 0.0, 0.3832], ["Ga", 0.1667, 0.3333, 0.3832], ["Ga", 0.3333, 0.6667, 0.3832], ["Ga", 0.3333, 0.1667, 0.3832], ["Ga", 0.5, 0.5, 0.3832], ["Ga", 0.6667, 0.8333, 0.3832], ["Ga", 0.5, 0.0, 0.3832], ["Ga", 0.6667, 0.3333, 0.3832], ["Ga", 0.8333, 0.6667, 0.3832], ["Ga", 0.8333, 0.1667, 0.3832], ["N", 0.1667, 0.6667, 0.3694], ["N", 0.3333, 1.0, 0.3694], ["N", 0.1667, 0.1667, 0.3694], ["N", 0.3333, 0.5, 0.3694], ["N", 0.5, 0.8333, 0.3694], ["N", 0.5, 0.3333, 0.3694], ["N", 0.6667, 0.6667, 0.3694], ["N", 0.8333, 1.0, 0.3694], ["N", 0.6667, 0.1667, 0.3694], ["N", 0.8333, 0.5, 0.3694], ["N", 0.0, 0.8333, 0.3694], ["N", 1.0, 0.3333, 0.3694], ["H", 0.3333, 1.0, 0.3472], ["H", 0.1667, 0.1667, 0.3472], ["H", 0.3333, 0.5, 0.3472], ["H", 0.5, 0.8333, 0.3472], ["H", 0.6667, 0.6667, 0.3472], ["H", 0.6667, 0.1667, 0.3472], ["H", 0.8333, 0.5, 0.3472], ["H", 0.0, 0.8333, 0.3472], ["H", 1.0, 0.3333, 0.3472], ["Ga", 0.0047, 0.5046, 0.0051], ["Ga", 0.1655, 0.8275, 0.9973], ["Ga", 0.0051, 0.0044, 0.0016], ["Ga", 0.1716, 0.3312, 0.9988], ["Ga", 0.3422, 0.6565, 0.9978], ["Ga", 0.3376, 0.1654, 0.9982], ["Ga", 0.5046, 0.4986, 0.002], ["Ga", 0.6675, 0.8408, 0.0007], ["Ga", 0.4928, 0.9904, 0.9973], ["Ga", 0.664, 0.3292, 0.9983], ["Ga", 0.835, 0.6717, 0.9976], ["Ga", 0.8322, 0.1623, 0.0061], ["N", 0.1754, 0.6652, 0.0139], ["N", 0.3306, 0.9964, 0.0128], ["N", 0.1726, 0.1668, 0.0143], ["N", 0.3351, 0.4946, 0.0155], ["N", 0.4987, 0.8291, 0.0142], ["N", 0.5018, 0.3294, 0.0145], ["N", 0.6706, 0.6723, 0.0133], ["N", 0.8378, 0.0007, 0.0162], ["N", 0.6642, 0.1618, 0.013], ["N", 0.8335, 0.5006, 0.0121], ["N", 0.0032, 0.8344, 0.0136], ["N", 0.0009, 0.3327, 0.013], ["Ga", 0.1704, 0.6689, 0.0563], ["Ga", 0.3324, 0.9996, 0.0551], ["Ga", 0.1686, 0.167, 0.0561], ["Ga", 0.3337, 0.5003, 0.0565], ["Ga", 0.4992, 0.8326, 0.0559], ["Ga", 0.4989, 0.3319, 0.0562], ["Ga", 0.6674, 0.6679, 0.0558], ["Ga", 0.8338, 0.9984, 0.0578], ["Ga", 0.6638, 0.1655, 0.0561], ["Ga", 0.8316, 0.5004, 0.0559], ["Ga", 0.0011, 0.8334, 0.0556], ["Ga", 0.0019, 0.3336, 0.057], ["N", 0.0, 0.5, 0.0702], ["N", 0.1667, 0.8333, 0.0702], ["N", 0.0, 0.0, 0.0702], ["N", 0.1667, 0.3333, 0.0702], ["N", 0.3333, 0.6667, 0.0702], ["N", 0.3333, 0.1667, 0.0702], ["N", 0.5, 0.5, 0.0702], ["N", 0.6667, 0.8333, 0.0702], ["N", 0.5, 0.0, 0.0702], ["N", 0.6667, 0.3333, 0.0702], ["N", 0.8333, 0.6667, 0.0702], ["N", 0.8333, 0.1667, 0.0702], ["Ga", 0.0, 0.5, 0.1127], ["Ga", 0.1667, 0.8333, 0.1127], ["Ga", 0.0, 0.0, 0.1127], ["Ga", 0.1667, 0.3333, 0.1127], ["Ga", 0.3333, 0.6667, 0.1127], ["Ga", 0.3333, 0.1667, 0.1127], ["Ga", 0.5, 0.5, 0.1127], ["Ga", 0.6667, 0.8333, 0.1127], ["Ga", 0.5, 0.0, 0.1127], ["Ga", 0.6667, 0.3333, 0.1127], ["Ga", 0.8333, 0.6667, 0.1127], ["Ga", 0.8333, 0.1667, 0.1127], ["N", 0.1667, 0.6667, 0.1266], ["N", 0.3333, 1.0, 0.1266], ["N", 0.1667, 0.1667, 0.1266], ["N", 0.3333, 0.5, 0.1266], ["N", 0.5, 0.8333, 0.1266], ["N", 0.5, 0.3333, 0.1266], ["N", 0.6667, 0.6667, 0.1266], ["N", 0.8333, 1.0, 0.1266], ["N", 0.6667, 0.1667, 0.1266], ["N", 0.8333, 0.5, 0.1266], ["N", 0.0, 0.8333, 0.1266], ["N", 1.0, 0.3333, 0.1266], ["Ga", 0.1667, 0.6667, 0.169], ["Ga", 0.3333, 1.0, 0.169], ["Ga", 0.1667, 0.1667, 0.169], ["Ga", 0.3333, 0.5, 0.169], ["Ga", 0.5, 0.8333, 0.169], ["Ga", 0.5, 0.3333, 0.169], ["Ga", 0.6667, 0.6667, 0.169], ["Ga", 0.8333, 1.0, 0.169], ["Ga", 0.6667, 0.1667, 0.169], ["Ga", 0.8333, 0.5, 0.169], ["Ga", 0.0, 0.8333, 0.169], ["Ga", 1.0, 0.3333, 0.169], ["N", 0.0, 0.5, 0.1829], ["N", 0.1667, 0.8333, 0.1829], ["N", 0.0, 0.0, 0.1829], ["N", 0.1667, 0.3333, 0.1829], ["N", 0.3333, 0.6667, 0.1829], ["N", 0.3333, 0.1667, 0.1829], ["N", 0.5, 0.5, 0.1829], ["N", 0.6667, 0.8333, 0.1829], ["N", 0.5, 0.0, 0.1829], ["N", 0.6667, 0.3333, 0.1829], ["N", 0.8333, 0.6667, 0.1829], ["N", 0.8333, 0.1667, 0.1829], ["Ga", 0.0, 0.5, 0.2253], ["Ga", 0.1667, 0.8333, 0.2253], ["Ga", 0.0, 0.0, 0.2253], ["Ga", 0.1667, 0.3333, 0.2253], ["Ga", 0.3333, 0.6667, 0.2253], ["Ga", 0.3333, 0.1667, 0.2253], ["Ga", 0.5, 0.5, 0.2253], ["Ga", 0.6667, 0.8333, 0.2253], ["Ga", 0.5, 0.0, 0.2253], ["Ga", 0.6667, 0.3333, 0.2253], ["Ga", 0.8333, 0.6667, 0.2253], ["Ga", 0.8333, 0.1667, 0.2253], ["N", 0.1667, 0.6667, 0.2392], ["N", 0.3333, 1.0, 0.2392], ["N", 0.1667, 0.1667, 0.2392], ["N", 0.3333, 0.5, 0.2392], ["N", 0.5, 0.8333, 0.2392], ["N", 0.5, 0.3333, 0.2392], ["N", 0.6667, 0.6667, 0.2392], ["N", 0.8333, 1.0, 0.2392], ["N", 0.6667, 0.1667, 0.2392], ["N", 0.8333, 0.5, 0.2392], ["N", 0.0, 0.8333, 0.2392], ["N", 1.0, 0.3333, 0.2392], ["H", 0.3333, 1.0, 0.2613], ["H", 0.1667, 0.1667, 0.2613], ["H", 0.3333, 0.5, 0.2613], ["H", 0.5, 0.8333, 0.2613], ["H", 0.6667, 0.6667, 0.2613], ["H", 0.6667, 0.1667, 0.2613], ["H", 0.8333, 0.5, 0.2613], ["H", 0.0, 0.8333, 0.2613], ["H", 1.0, 0.3333, 0.2613], ["O", 0.8534, 0.6096, 0.8445], ["N", 0.8498, 0.7102, 0.9577], ["N", 0.3617, 0.6641, 0.6496], ["N", 0.0516, 0.1088, 0.7056], ["Si", 0.3993, 0.4373, 0.8842], ["O", 0.6878, 0.865, 0.9095], ["Si", 0.8103, 0.3537, 0.6603], ["Hf", 0.8963, 0.6268, 0.6836], ["O", 0.1602, 0.7546, 0.744], ["O", 0.2174, 0.646, 0.9042], ["O", 0.7797, 0.1933, 0.9229], ["O", 0.6883, 0.6191, 0.6864], ["O", 0.4982, 0.4855, 0.9628], ["O", 0.5378, 0.5777, 0.7379], ["Si", 0.8608, 0.7572, 0.852], ["O", 0.2279, 0.9084, 0.8921], ["Hf", 0.9803, 0.1908, 0.6731], ["Si", 0.9845, 0.2261, 0.7886], ["N", 0.4963, 0.9644, 0.6477], ["O", 0.3377, 0.3516, 0.6987], ["O", 0.334, 0.1603, 0.9567], ["O", 0.7051, 0.3604, 0.7661], ["O", 0.0894, 0.3748, 0.697], ["Hf", 0.4259, 0.7979, 0.834], ["Si", 0.3533, 0.4693, 0.948], ["O", 0.5546, 0.3483, 0.7231], ["O", 0.4905, 0.6054, 0.8938], ["Si", 0.6233, 0.7473, 0.8836], ["Hf", 0.9564, 0.7204, 0.7621], ["Si", 0.4008, 0.7958, 0.7106], ["O", 0.6893, 0.8761, 0.7529], ["N", 0.3397, 0.898, 0.6965], ["N", 0.8335, 0.2214, 0.6505], ["Si", 0.4319, 0.0333, 0.6719], ["O", 0.6677, 0.3542, 0.6475], ["O", 0.7118, 0.9241, 0.9632], ["Si", 0.7437, 0.7684, 0.6666], ["N", 0.1371, 0.7645, 0.9584], ["O", 0.4582, 0.4551, 0.6507], ["Hf", 0.2896, 0.4924, 0.6766], ["Si", 0.2048, 0.8825, 0.7176], ["O", 0.7345, 0.211, 0.867], ["N", 0.4709, 0.1499, 0.8949], ["O", 0.9106, 0.0584, 0.7834], ["N", 0.3563, 0.6278, 0.9568], ["O", 0.9719, 0.635, 0.9116], ["N", 0.4708, 0.9544, 0.9581], ["O", 0.8499, 0.7286, 0.648], ["Hf", 0.5955, 0.275, 0.8606], ["O", 0.9756, 0.4665, 0.8229], ["O", 0.7114, 0.3782, 0.8997], ["N", 0.2775, 0.6251, 0.711], ["O", 0.0182, 0.484, 0.7386], ["Si", 0.5724, 0.9306, 0.7652], ["N", 0.1949, 0.3344, 0.9592], ["Hf", 0.6621, 0.7557, 0.7963], ["O", 0.103, 0.6615, 0.8581], ["Si", 0.6974, 0.2351, 0.7885], ["Si", 0.1086, 0.9545, 0.8891], ["N", 0.112, 0.3129, 0.8132], ["O", 0.9303, 0.8717, 0.7486], ["O", 0.4561, 0.8957, 0.9032], ["Si", 0.3937, 0.9828, 0.8849], ["O", 0.0165, 0.8806, 0.8602], ["O", 0.7445, 0.6474, 0.7729], ["O", 0.6168, 0.245, 0.8168], ["Hf", 0.1117, 0.431, 0.8476], ["O", 0.9435, 0.5118, 0.6495], ["O", 0.1649, 0.1194, 0.8923], ["N", 0.2459, 0.0481, 0.7241], ["O", 0.412, 0.9568, 0.8507], ["N", 0.366, 0.369, 0.9185], ["N", 0.0557, 0.8061, 0.697], ["N", 0.8432, 0.1932, 0.719], ["O", 0.2614, 0.4103, 0.8676], ["N", 0.0706, 0.2704, 0.7536], ["O", 0.8039, 0.8711, 0.6952], ["O", 0.5372, 0.8229, 0.6927], ["Hf", 0.5615, 0.4446, 0.7622], ["O", 0.4425, 0.8449, 0.7437], ["Hf", 0.4981, 0.3347, 0.6789], ["Si", 0.0015, 0.3337, 0.7279], ["O", 0.5019, 0.3941, 0.8672], ["Hf", 0.5251, 0.3027, 0.9271], ["Hf", 0.2905, 0.4609, 0.7921], ["O", 0.9976, 0.0417, 0.9621], ["Si", 0.5093, 0.8197, 0.6573], ["N", 0.5406, 0.8543, 0.7982], ["Hf", 0.2325, 0.2174, 0.7312], ["Hf", 0.6774, 0.2425, 0.7268], ["Si", 0.9907, 0.6123, 0.8303], ["Hf", 0.1805, 0.1677, 0.9357], ["O", 0.8083, 0.4041, 0.6938], ["N", 0.6553, 0.8181, 0.6455], ["N", 0.3578, 0.1371, 0.6582], ["Si", 0.9994, 0.7449, 0.938], ["O", 0.2874, 0.5936, 0.827], ["O", 0.3509, 0.332, 0.7682], ["O", 0.0264, 0.7113, 0.8015], ["N", 0.016, 0.8915, 0.9199], ["O", 0.6374, 0.3094, 0.9598], ["O", 0.0034, 0.0451, 0.6484], ["Si", 0.1828, 0.6104, 0.7408], ["Hf", 0.3097, 0.767, 0.9381], ["Hf", 0.1295, 0.9994, 0.6749], ["O", 0.8063, 0.8075, 0.8248], ["O", 0.8378, 0.6122, 0.7271], ["Hf", 0.6273, 0.9991, 0.9312], ["O", 0.1432, 0.8895, 0.6433], ["N", 0.9823, 0.4145, 0.8864], ["Si", 0.063, 0.5886, 0.8918], ["N", 0.6171, 0.1008, 0.7631], ["O", 0.1525, 0.3403, 0.6486], ["O", 0.5068, 0.5584, 0.7993], ["O", 0.5558, 0.1614, 0.6915], ["O", 0.5792, 0.7972, 0.8545], ["Hf", 0.842, 0.8716, 0.9396], ["Si", 0.8139, 0.303, 0.8956], ["Hf", 0.9016, 0.0464, 0.7391], ["O", 0.2469, 0.5818, 0.7692], ["O", 0.7554, 0.7241, 0.8789], ["O", 0.8533, 0.2554, 0.7913], ["Hf", 0.7257, 0.7201, 0.7276]]}, "definitions": "The barrier for holes is the channel's valence edge less the insulator's, and that for electrons is the insulator's conduction edge less the channel's. By our own rule, the glass's valence edge passes over one filled level for every 20 anions, which in oxides usually puts it 0.2 to 0.7 eV under the highest, and with nitrogen can put it further. Its conduction edge passes over up to as many empty levels that are spread over fewer than ten atoms.", "run_times": ["r²SCAN and HSE06 on the channel's crystal (4 atoms): 11 s on 16 vCPUs (Intel Xeon).", "melt, quench and vibrations of the glass with PET-MAD, 6 runs (115 atoms): 854 to 1,051 s each on 4 vCPUs (Intel Xeon).", "r²SCAN relaxation of the glass in the DFT code, 6 runs (115 atoms): 236 to 653 s each on 16 vCPUs (AMD EPYC, Intel Xeon).", "levels of the glass in the DFT code, once with HSE06 and twice with dielectric-dependent PBE0, 6 runs (115 atoms): 371 to 862 s each on 16 vCPUs (AMD EPYC, Intel Xeon).", "melt and quench of the insulator on the channel with PET-MAD, 10 runs (291 atoms): 964 to 4,633 s each on 16 vCPUs (AMD EPYC, Intel Xeon).", "r²SCAN relaxation of the stack in the DFT code, 10 runs (381 atoms): 353 to 936 s each on 16 vCPUs (AMD EPYC, Intel Xeon)."]}